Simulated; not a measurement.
{"title": "Selective deposition: MoO₂Cl₂ [dichlorodioxomolybdenum] on a layer of the inhibitor IiPr [1,3-diisopropylimidazol-2-ylidene] on amorphous SiO₂ with 4.1 OH per nm²", "layer": {"each_molecule_binds_by": "IiPr + H* → C₉H₁₇N₂*", "molecules_in_the_full_cell": 1, "molecules_per_nm2": 0.7, "note": "The layer is taken as given here, whether or not it would form and last at a process's temperature."}, "notation": "A star marks what is bound to the surface, and an inhibitor's group is written as its formula in square brackets.", "series": [{"series": "Selective deposition: MoO₂Cl₂ [dichlorodioxomolybdenum] on a layer of IiPr [1,3-diisopropylimidazol-2-ylidene] on each surface", "what_changes": "the surface"}, {"series": "Selective deposition: each precursor on a layer of IiPr [1,3-diisopropylimidazol-2-ylidene] on amorphous SiO₂ with 4.1 OH per nm²", "what_changes": "the precursor"}, {"series": "Selective deposition: MoO₂Cl₂ [dichlorodioxomolybdenum] on a layer of each inhibitor on amorphous SiO₂ with 4.1 OH per nm²", "what_changes": "the inhibitor"}], "method": {"slab": "The slab was cut from a glass that the learned potential PET-MAD-S 1.6 quenched from the melt, and that r²SCAN+rVV10 relaxed to zero stress. Its lower part is held, and the cut bonds there are capped with H or OH. That potential chose which silanols to condense, and annealed the top, and r²SCAN+rVV10 then chose among several forms. Learned potentials proposed the layer's packing. For this record DFT relaxed all but the 34 held atoms of the slab's 128 (Si₂₉C₉H₂₈N₂O₆₀), in a periodic cell of 12.05 by 12.04 Å at 91° (1.45 nm²) that is 27.5 Å high.", "dft": "Plane-wave PAW DFT, with a cutoff of 540 eV (around which the plane waves fade out), the Γ point alone, Gaussian smearing of 0.01 eV and a dipole correction. Each gas is one molecule in a box, at the same cutoff. Structures were converged on r²SCAN+rVV10's own forces, to 0.05 eV/Å, or at worst 0.1, unless a doubt says otherwise, by our optimiser, in which a learned potential only chooses the next point. Each energy is then a single point with a search for lower electronic states, magnetic ones included. The values in HSE06-D3(BJ), optB88-vdW, rev-vdW-DF2 and ωB97M-V are such single points on r²SCAN+rVV10's structures, and not those methods' own minima or saddles.", "search": "The structures were proposed by the potential PET-MAD (PET-MAD-S 1.6, learned from r²SCAN without spin), with D3(BJ) added. For binding, the whole precursor was dropped on the layer from up to 32 starts, and the lowest were briefly annealed with the layer. A reaction's own start counts as bound too, unless the potential's way in to it has a hump that would hinder it. A lower start behind such a hump is noted, or listed as a reaction if it binds by over 1.8 eV. Each search's energies count from the lowest, in DFT, of a few forms of the layer alone, among them any lower one that it had itself made. These reactions were searched, unless a note says otherwise: up to three sorts with the face itself, at the roomiest places that the layer leaves, and the likeliest of a few sorts of attack on the inhibitor. For each, the precursor was lowered into the layer from up to 32 starts, held with its bonds half made, and annealed. The lowest structures were climbed to saddles, or scanned along those bonds. Where the top was low, the precursor was also drawn back out by stages, to look for a higher point on its way in. DFT then converged the best path's top and its products, but didn't follow the path between them. A saddle has a negative curvature in DFT along the reacting bonds, and may have soft unstable motions besides. Where none was reached, the top is a structure that springs held, without the springs' energy, which can lie above or below the true saddle. Where the way in has a top too, the values are for the one whose free energy at 500 K is estimated to be higher, and each rate takes whichever is higher by its own method and temperature. A second learned potential also annealed some of the best structures, and its structure is used where DFT found that clearly lower. A lower pose or path, or another reaction altogether, may exist.", "states": "All of these are r²SCAN+rVV10's, unless a key names another method. An atom's number is its place in the cell, and a bonded neighbour is any atom within about 1.3 times the sum of the covalent radii, which at a saddle can be a mere contact. Energies count from the surface before the step, with any arriving gas far away. A slab's gap and edges are those of the whole thin slab at its k-points, surface states and underside included, so they aren't the material's own. The dipole is the whole cell's, and is positive where its positive end is on top. The room above a site is the mean distance to the inhibitors' nearest heavy atom from points 1.5, 3 and 4.5 Å above it, each counted up to 6 Å. Positions are those of the precursor and the atoms that hold it, with the vacuum along +z.", "rates": "Rates are by transition-state theory, from each named method's energies on r²SCAN+rVV10's structures, with a value for each temperature. The spread is the range of the methods' logarithms. rev-vdW-DF2 and optB88-vdW are close kin, so their agreement shows little. Gases are ideal, with their translation, rigid rotation, symmetry number and spin. Estimated vibrations come from a rule of ours, which turns a gas's rigid motions into soft vibrations and is fitted to calculated ones, so their prefactors are only typical ones. On 919 calculated states, most of them outside that fit, it misses the free energy's thermal part by 12% on average (about 13-fold in a rate at 280 °C), and by far more with bulky ligands, so it's shifted to match a like calculated state where there is one. Every site is taken to cover 0.2 nm², to match the calculated one, to ignore its neighbours and to trap each molecule that strikes it while it's empty. Desorption follows from that by detailed balance. “At once” marks a constant over kT/h, about 10¹³ s⁻¹, where this theory fails and no spread is given. A reaction's rate is how fast an unreacted site is converted for good, if that were its only reaction. A product can fall back until its by-product leaves, or until a further step uses it up, which is assumed to take a second. Only the time that a site spends unreacted is counted, so a rate can exceed that step's. The rate includes the wait for a molecule, so it can't exceed the collisions, and methods that all reach that limit may still differ on the barrier. Tunnelling, other conformers and a weakly bound molecule's free gliding are left out, so the spread isn't the whole error. These are single steps on an ideal face, and not rates of growth."}, "known_errors": ["This method's transition states missed our check against measurements: r²SCAN+rVV10 put 18 of 19, mostly of small molecules on silicon and metals, lower against the gas than experiments do, and was off by 0.38 eV on average (76% of their mean size, or 3.7 decades in a rate at 250 °C), and rev-vdW-DF2 by 0.30 eV (59%). A second check judged r²SCAN+rVV10's mean errors by pass marks that we fixed beforehand. Its measurements are mostly of small molecules, and its desorptions mostly of weakly bound ones, near 200 K. The 55 free-energy barriers to desorption from metals were 22% off, mostly too high, which passes, but is no better than guessing one value for all (rev-vdW-DF2 was 30% off, mostly too low, and misses). Without Au and Ag r²SCAN+rVV10's error is 32%, which would miss. The 31 on bare oxides and graphite were 18% off, which passes (rev-vdW-DF2 was 29% off, and misses). The 20 prefactors of desorption were 1.5 decades off, mostly too high, which only just passes, but is no better than guessing one value for all. The 16 free-energy barriers to a first reaction on metals were 26% off, mostly too low, which misses (rev-vdW-DF2 was 26% off, mostly too low, and misses). The 14 free-energy barriers to a layer's decomposition on metals were 51% off, mostly too high, which misses, and is no better than guessing one value for all (rev-vdW-DF2 was 50% off, and misses). The worst was four times too high, in a perfect layer that left its fragments no free site, and 3 more layers gave no value. The 10 chances that a precursor reacts at a collision were 4.2 decades off, too high in 8, which misses, and is no better than guessing one value for all (rev-vdW-DF2 was 4.0 decades off, too high in 8, and misses). About half of those references are our estimates from the dose that saturates a face, whereas the calculation is for its best site. The 12 chances that H₂ or CH₄ reacts at a collision with a metal were 1.6 decades off, too high in 12, which passes (rev-vdW-DF2 was 1.0 decades off, too high in 10, and passes). The 43 full layers' densities were 27% off, which misses. On metals the outcome was right for 42 of 43 molecules that react on heating, and 18 of 27 that leave whole, which misses. Another 5 of its slowest cases hadn't ended. No rate was checked for a precursor of Mo, Ru or Hf, on a native oxide, or for any precursor on a layer.", "The layer is one packing in a small periodic cell, on an ideal slab, and a missing molecule repeats in every cell. A real layer has a range of gaps, and boundaries and dirt, and can spread aside to make room. A co-reactant can also change it, as by hydrolysing a silane's remaining ligands. So these numbers don't say whether a real film grows. No barrier in a layer has been checked against a measurement.", "Forty cases on layers were searched again, from another seed and with twice the effort. In r²SCAN+rVV10, 76 bound states moved by 0.06 eV on average (5% of the binding), and three were lower by 0.2 to 0.9 eV. 126 reactions' tops moved by 0.15 eV (13% of their mean distance from the gas's level): 12 were lower by 0.2 to 1.3 eV, and 14 higher by 0.2 to 1.0. So the fastest rate at 250 °C moved over a hundredfold on 17 of 75 faces. Both searches share their potentials and their rules for sites, and can miss the same path.", "Outside the rates, energies are electronic ones, extrapolated to no smearing, with no zero-point, thermal or entropy terms and no spin–orbit coupling. They hold for this slab and coverage, and the slab's size wasn't varied for this case.", "These are calculated steps on ideal slabs, and no forecast of whether or where a film grows, even where the methods agree. A rule that we built on such steps called 22 of 50 published cases of selective deposition rightly (44%), where always saying “no selectivity” gets 25.", "The SiO₂ slab isn't in its lowest form. The values here count from the slab as it was prepared, unless they say otherwise."], "doubts": ["This is one patch of 1.5 nm² of one glass, whose sites differ from each other and from other patches'. It has strained small rings, and hollows about 5 Å deep."], "on_the_full_layer": {"the_layer_alone": {"room_above_the_roomiest_site_Å": 6.0, "gap_eV": {"r²SCAN+rVV10": 4.85, "HSE06-D3(BJ)": 6.14}, "band_edges_from_the_vacuum_eV": {"r²SCAN+rVV10": {"highest_filled": -6.34, "lowest_empty": -1.49}, "HSE06-D3(BJ)": {"highest_filled": -7.2, "lowest_empty": -1.06}}, "dipole_e_Å": 0.16}, "binding": {"value": {"quantity": "adsorption energy of the whole precursor, which is negative where it binds", "eV": {"r²SCAN+rVV10": -1.64, "HSE06-D3(BJ)": -1.65, "optB88-vdW": -1.51, "rev-vdW-DF2": -1.3, "ωB97M-V": -1.73}, "agreement": "The slab's 5 methods with dispersion agree on the sign, and span 0.43 eV, or 26% of r²SCAN+rVV10's value."}, "held_by": "bonding of its Mo to the face's O and hydrogen bonding of its Cl to the face's H", "shortest_distances_Å": {"its Cl to the face's H": 1.97, "its Mo to the face's O": 1.94}, "height_of_its_Mo_above_the_undisturbed_layer's_highest_heavy_atom_Å": -1.0, "bader_charge_of_the_bound_molecule_e": -0.26}, "reactions": [{"sort": "exchange of its Cl with the face's O–H", "equation": "O–H* + MoO₂Cl₂ → O–MoO₂Cl* + HCl"}], "not_searched": ["No attack on the inhibitor was searched, since none of the usual sorts suits it and this precursor."], "rates": {"celsius": [250, 400, 550], "gas_pressure_Pa": 10, "log10_collisions_with_a_site_per_second": [4.2, 4.2, 4.1], "the_whole_molecule": {"vibrations": "estimated", "entropy_of_adsorption_J_per_mol_K_at_400_C_and_1_bar": -179, "desorption": {"log10_prefactor_per_second_at_400_C": 17.3, "arrhenius_activation_energy_eV_at_400_C": {"r²SCAN+rVV10": 1.5, "rev-vdW-DF2": 1.16, "optB88-vdW": 1.37, "HSE06-D3(BJ)": 1.5, "ωB97M-V": 1.59}, "log10_rate_constant_per_second": {"r²SCAN+rVV10": [2.8, 6.1, 8.1], "rev-vdW-DF2": [6.1, 8.6, 10.2], "optB88-vdW": [4.1, 7.1, 8.9], "HSE06-D3(BJ)": [2.8, 6.1, 8.1], "ωB97M-V": [2.0, 5.4, 7.6], "spread": [4.1, 3.2, 2.6]}}, "log10_share_of_sites_taken_if_it_did_not_react": {"r²SCAN+rVV10": [0.0, -1.9, -4.0], "rev-vdW-DF2": [-1.9, -4.5, -6.1], "optB88-vdW": [-0.2, -2.9, -4.8], "HSE06-D3(BJ)": [0.0, -1.9, -4.0], "ωB97M-V": [0.0, -1.3, -3.4], "spread": [1.9, 3.2, 2.7]}}, "reactions": [{"equation": "O–H* + MoO₂Cl₂ → O–MoO₂Cl* + HCl"}]}}, "run_times": ["annealing of the layer with the learned potential PET-MAD and D3(BJ) (128 atoms): 462 s on 16 vCPUs (AMD EPYC).", "search for the precursor's poses on the layer with the learned potential PET-MAD and D3(BJ) (133 atoms): 939 s on 16 vCPUs (AMD EPYC).", "search for the precursor's reaction in the layer with the learned potential PET-MAD and D3(BJ) (133 atoms): 1,711 s on 16 vCPUs (Intel Xeon).", "r²SCAN+rVV10 relaxation of a molecule in the DFT code, with the learned potential PET-MAD choosing the steps, 2 runs (2 to 5 atoms): 15 to 22 s each on 8 vCPUs (AMD EPYC).", "r²SCAN+rVV10 single point of a molecule in the DFT code, with a search for lower electronic states, 2 runs (2 to 5 atoms): 16 to 33 s each on 8 vCPUs (AMD EPYC).", "r²SCAN+rVV10 relaxation, with the learned potential PET-MAD choosing the steps, 4 runs (128 to 133 atoms): 114 to 165 s each on 16 vCPUs (Intel Xeon).", "anneals by molecular dynamics, and relaxations with a learned potential, and not DFT, 2 runs (133 atoms): 140 to 150 s each on one shared H100.", "r²SCAN+rVV10 single point, with a search for lower electronic states, 4 runs (128 to 133 atoms): 57 to 149 s each on 16 vCPUs (AMD EPYC).", "r²SCAN+rVV10 search for a saddle in the DFT code, with the learned potential PET-MAD choosing the steps, 2 runs (133 atoms): 392 to 711 s each on 16 vCPUs (AMD EPYC, Intel Xeon).", "rev-vdW-DF2 single point, with a search for lower electronic states (128 atoms): 59 s on 16 vCPUs (Intel Xeon).", "optB88-vdW single point, with a search for lower electronic states (128 atoms): 64 s on 16 vCPUs (AMD EPYC).", "HSE06-D3(BJ) single point, with a search for lower electronic states (128 atoms): 212 s on 16 vCPUs (AMD EPYC).", "ωB97M-V single point, with a search for lower electronic states (128 atoms): 501 s on 16 vCPUs (AMD EPYC).", "rev-vdW-DF2 single point of a molecule in the DFT code, with a search for lower electronic states, 2 runs (2 to 5 atoms): 15 to 16 s each on 8 vCPUs (AMD EPYC).", "optB88-vdW single point of a molecule in the DFT code, with a search for lower electronic states, 2 runs (2 to 5 atoms): 11 to 15 s each on 8 vCPUs (AMD EPYC).", "HSE06-D3(BJ) single point of a molecule in the DFT code, with a search for lower electronic states, 2 runs (2 to 5 atoms): 14 to 23 s each on 8 vCPUs (AMD EPYC).", "ωB97M-V single point of a molecule in the DFT code, with a search for lower electronic states, 2 runs (2 to 5 atoms): 35 to 38 s each on 8 vCPUs (AMD EPYC).", "rev-vdW-DF2 single points on 3 structures in the DFT code, with a search for lower electronic states (133 atoms): 149 s on 16 vCPUs (AMD EPYC).", "optB88-vdW single points on 3 structures in the DFT code, with a search for lower electronic states (133 atoms): 191 s on 16 vCPUs (AMD EPYC).", "HSE06-D3(BJ) single points on 3 structures in the DFT code, with a search for lower electronic states (133 atoms): 1,153 s on 16 vCPUs (Intel Xeon).", "ωB97M-V single points on 3 structures in the DFT code, with a search for lower electronic states (133 atoms): 2,754 s on 16 vCPUs (AMD EPYC)."]}